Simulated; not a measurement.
{"formula": "C6H4BO2Br", "space_group": "C2/c", "property": "Bader charges", "method": {"name": "r²SCAN+rVV10, with Bader's analysis of the density", "program": "our DFT code", "known_error": "In our tests on over 100 crystals, our DFT code's and VASP's mean charges of an element differed by 0.01 e in the median, and by about 0.3 e at most, in perchlorates, where our DFT code's match a calculation with all the electrons."}, "notes": ["Sites are numbered by element in the order of the structure's list, and are given only where an element's atoms differ by 0.05 e or more.", "A Bader charge is not an oxidation state: in a salt it's usually smaller, and in an alloy it also counts how the atoms share the space.", "Our own script averages the atoms' charges, and gives any maximum of the density on a bond between two like atoms of a non-metal or metalloid to those atoms.", "The remaining notes are on the crystal's structure and ground state.", "In a crystal of molecules, the gap in r²SCAN+rVV10 was typically 35 to 45% narrower than by G₀W₀ in our tests."], "structure": {"cell": {"a": 10.611, "b": 9.956, "c": 7.048, "beta": 120.48}, "sites": [["C", "8f", 0.0704, 0.0115, 0.2665], ["C", "8f", 0.0703, 0.2252, 0.7655], ["C", "8f", 0.1443, 0.1055, 0.7826], ["H", "8f", 0.1252, 0.3192, 0.7775], ["H", "8f", 0.2534, 0.1048, 0.8063], ["B", "4e", 0, 0.2185, 0.25], ["O", "8f", 0.1167, 0.1425, 0.2781], ["Br", "4e", 0, 0.4093, 0.25]], "relaxed_in": "r²SCAN+rVV10", "starting_structure": "a measured one from the Crystallography Open Database"}, "values": {"mean_charges_e": {"C": 0.14, "H": 0.08, "B": 2.2, "O": -1.37, "Br": -0.63}, "charges_of_unlike_sites_e": {"C1": 0.45, "C2": -0.03, "C3": 0.01}, "mean_basin_volumes_Å3": {"C": 10.1, "H": 6.5, "B": 2.6, "O": 16.5, "Br": 37.9}}, "ground_state": {"method": "r²SCAN+rVV10", "program": "our DFT code", "energy_above_hull_meV_per_atom": 245, "magnetic_order": "none"}, "notes_on_the_results": {"notes": ["The remaining notes are on the crystal's structure and ground state.", "Its volume ends 5% smaller than in the measured structure from which it began. The calculation leaves out thermal and zero-point expansion."]}, "run_times": {"this_property": ["Our DFT code, r²SCAN+rVV10 single point with Bader charges (28 atoms, 120 k-points): 20 s on 16 vCPUs (AMD EPYC)."]}}